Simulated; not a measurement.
{"property": "core-level binding energies and their shifts (XPS)", "surface": "amorphous SiO₂ with 4.1 OH per nm²", "species": "What this step leaves on the surface.", "step": "Surface group's replacement, on amorphous SiO₂ with 4.1 OH per nm²: EtSH replaces a surface OH with SEt, releasing H₂O", "equation": "OH* + EtSH → SEt* + H₂O", "notation": "A star marks what is bound to the surface.", "molecules": ["EtSH, ethanethiol", "H₂O, water"], "structure_from": "r²SCAN+rVV10 in our DFT code relaxed it, after a search with a learned potential. In that functional the step's energy is +0.39 eV, where a negative one is downhill. That doesn't show that the step occurs, and the product may have lower forms.", "series": ["Core levels after a step on several surfaces: EtSH replaces a surface OH with SEt, releasing H₂O, changing the surface", "Core levels after a step on amorphous SiO₂ with 4.1 OH per nm²: HY replaces a surface OH with Y, releasing H₂O, changing the molecule HY"], "slab": "The slab was cut from a glass that the learned potential PET-MAD-S 1.6 quenched from the melt, and that r²SCAN+rVV10 relaxed to zero stress. Its lower part is held, and the cut bonds there are capped with H or OH. That potential chose which silanols to condense, and annealed the top, and r²SCAN+rVV10 then chose among several forms. Here its cell has 59 O, 29 Si, 16 H, 2 C and S in all, on 1.45 nm², which makes 0.69 of the added species per nm². This is one patch of 1.5 nm² of one glass, whose sites differ from each other and from other patches'. It has strained small rings, and hollows about 5 Å deep. The clean face is metastable, as a rearranged form of a slab of 101 atoms lies about 1.6 eV lower in r²SCAN+rVV10.", "definition": "A binding energy is the energy that takes one electron out of that atom's core shell, with the other electrons relaxed and the nuclei held, as in the main line of an X-ray photoelectron spectrum (XPS). It counts from the clean face's vacuum level, with the substrate's own lines held where they are on the clean face, as spectra are aligned in practice. A measured spectrum counts from the sample's Fermi level, and so lies several eV lower, so it's the distances between the lines here, the substrate's included, that compare with one. A shift is this line less the other, so that a positive one is a higher binding energy. Its initial-state part is the change in the depth of the shell's Kohn–Sham level without a hole, and its final-state part is the rest, which is negative where the hole is better screened. Satellites, multiplets and vibrations are left out.", "method": "Plane-wave PAW DFT in VASP 6.6.1, in r²SCAN, HSE06 and PBEsol, all on that one structure, with a cutoff of 450 eV, real-space projectors, Gaussian smearing of 0.05 eV, the Γ point, and the Coulomb kernel cut off across the vacuum. The PAW files are O, Si_GW, H, C and S_GW. Each energy is the difference of two self-consistent total energies, with and without the hole (ΔSCF). The hole is spherical and has no spin, and the rest of the core is frozen. The runs have no spin. The electron leaves the slab. Our own classical correction turns the thin slab, with a hole in every cell, into a thick solid with one hole. It treats the hole as a charge in a layered dielectric (after Komsa and Pasquarello, Phys. Rev. Lett. 110, 095505, 2013), whose permittivity is the slab's own answer to a field in r²SCAN. With a hole the bands' fillings are held, with few or no empty bands, so VASP's warnings of too few bands and of their order are expected. The energy is minimised until a step gains under 3 meV, or for at most 16 steps (twice, if those still gain over 30), in PBEsol from the ground state's orbitals, and then in each other functional from the last one's. That aims at the state which grows out of the ground state, though where the hole pulls an empty level down, electrons can drift into it. Charges are Bader's, from critic2, and count the hole's own. They're only a rough guide to a shift, since a hole makes its atom's basin swell, and the border between two atoms of one element moves easily. So a species' gain of Bader electrons overstates what the hole draws from the slab, most of all where its atom is bonded to the surface. A bond here is a distance within about 0.4 Å of the sum of two covalent radii.", "scale": "The calculation gives only differences, so each functional is made to match one measured line of each element, which no shift depends on: S 2p3/2 at 170.2 eV in H2S gas (as given by Jolly, 1980); C 1s at 290.84 eV in CH4 gas (as given by Wang and Chong, 2025); Si 2p3/2 at 107.1 eV in SiH4 gas (our estimate from the 107.3 eV that Ozaki et al., 2016 give for Si 2p, which we take for the doublet's centre); O 1s at 539.9 eV in H2O gas (as given by Ozaki et al., 2016).", "known_errors": "Our lab check was on OH, water and small molecules on oxides, half of them on TiO₂. r²SCAN missed 14 measured shifts between two lines of one element in one sample by 0.30 eV on average, or 11% of their mean size (HSE06 by 0.31 eV and PBEsol by 0.29 eV), and by 1.1 at most, and had the right sign in 14 of the 14 of 0.2 eV or more. It missed 4 distances between lines of unlike elements by 0.34 eV on average, or 0.16% (HSE06 by 0.26 eV and PBEsol by 0.53 eV), and by 0.5 at most. That met our own marks. It had no case like this one, with such a species on this sort of substrate, so these values' errors may be larger. On the molecules by which we chose the PAW files, r²SCAN's shifts differed on average from those of all-electron PySCF, whose whole core relaxes, by 0.29 eV for S (6%; 6 molecules; 0.05 eV in the final-state part alone), 0.05 eV for C (1%; 10 molecules; 0.03 eV in the final-state part alone), 0.18 eV for Si (7%; 6 molecules; 0.11 eV in the final-state part alone) and 0.03 eV for O (2%; 8 molecules; 0.05 eV in the final-state part alone). In tests on a few insulators and semiconductors, a line moved by 0.03 eV on average and 0.16 at most with the holes twice as far apart, at the same coverage (21 holes, in PBEsol); by 0.03 eV on average and 0.10 at most with a thicker slab (9 holes, in PBEsol); by 0.01 eV on average and 0.08 at most with a finer k-mesh (15 holes, in PBEsol); by 0.03 eV on average and 0.13 at most with a cutoff of 600 eV and exact projectors (9 holes, in r²SCAN). Between our thin slabs of one compound, the distance of the substrate's own lines from each other varies by up to about 0.4 eV (0.7 in SrTiO₃). No shift of a surface species from a free molecule was checked against measurements, and such a one also has the error of the face's vacuum level. The lines are for this coverage, and include the field of the species in the other cells. In three PBEsol tests outside metals, a quarter of the coverage moved a line by 0.14 to 0.37 eV, or 14 to 27% of the species' change to the vacuum level. A line also depends on its structure: bonds 0.02 Å shorter moved one molecule's Hf 4f by 0.22 eV.", "substrate": {"about": "Its own lines are of a hole on one atom near the clean slab's middle, which is only 5 Å under its outermost atoms, moved by their initial-state shifts to the mean of that element's atoms there.", "binding_energy_eV": {"Si 2p3/2": {"r²SCAN": 108.86, "HSE06": 108.91, "PBEsol": 108.59}, "O 1s": {"r²SCAN": 538.2, "HSE06": 538.17, "PBEsol": 538.16}}, "standard_deviation_of_those_atoms'_levels_in_r²SCAN_eV": {"Si": 0.18, "O": 0.16}, "electronic_permittivity_in_the_slab's_middle_in_r²SCAN": 2.3, "change_of_the_vacuum_level_from_the_clean_face's_in_r²SCAN_eV": -0.08}, "lines": [{"line": "S 2p3/2", "atom": "S1", "which_is": "S in C2H5S, bonded to C, and to Si of the surface", "atoms_like_it_with_itself": 1, "bond_lengths_ang": {"C": [1.85], "surface Si": [2.1]}, "height_over_the_clean_face's_outermost_heavy_atom_ang": 0.0, "binding_energy_eV": {"r²SCAN": 168.36, "HSE06": 168.41, "PBEsol": 168.39}, "shifts": [{"from": "free EtSH's S bonded to H and C", "eV": {"r²SCAN": -0.81, "HSE06": -0.79, "PBEsol": -0.83}, "initial-state_part_in_r²SCAN_eV": 0.44, "final-state_part_in_r²SCAN_eV": -1.25}], "in_r²SCAN": {"bader_charge_without_and_with_the_hole_e": [-0.77, -0.41], "species'_gain_of_bader_electrons_with_the_hole": 0.21, "correction_for_the_hole's_images_already_included_eV": 2.34}}, {"line": "C 1s", "atom": "C2", "which_is": "C in C2H5S, bonded to 2 H, C and S", "atoms_like_it_with_itself": 1, "bond_lengths_ang": {"H": [1.09, 1.09], "C": [1.52], "S": [1.85]}, "height_over_the_clean_face's_outermost_heavy_atom_ang": 1.2, "binding_energy_eV": {"r²SCAN": 291.19, "HSE06": 291.22, "PBEsol": 291.16}, "shifts": [{"from": "free EtSH's C bonded to 2 H, C and S", "eV": {"r²SCAN": -0.35, "HSE06": -0.33, "PBEsol": -0.43}, "initial-state_part_in_r²SCAN_eV": 0.54, "final-state_part_in_r²SCAN_eV": -0.89}], "in_r²SCAN": {"bader_charge_without_and_with_the_hole_e": [-0.07, -1.07], "species'_gain_of_bader_electrons_with_the_hole": 0.13, "correction_for_the_hole's_images_already_included_eV": 2.43}}, {"line": "C 1s", "atom": "C3", "which_is": "C in C2H5S, bonded to 3 H and C", "atoms_like_it_with_itself": 1, "bond_lengths_ang": {"H": [1.09, 1.09, 1.09], "C": [1.52]}, "height_over_the_clean_face's_outermost_heavy_atom_ang": 1.0, "binding_energy_eV": {"r²SCAN": 290.4, "HSE06": 290.42, "PBEsol": 290.35}, "shifts": [{"from": "free EtSH's C bonded to 3 H and C", "eV": {"r²SCAN": -0.5, "HSE06": -0.49, "PBEsol": -0.57}, "initial-state_part_in_r²SCAN_eV": 0.29, "final-state_part_in_r²SCAN_eV": -0.79}], "in_r²SCAN": {"bader_charge_without_and_with_the_hole_e": [0.04, -1.1], "species'_gain_of_bader_electrons_with_the_hole": 0.09, "correction_for_the_hole's_images_already_included_eV": 2.44}}, {"line": "Si 2p3/2", "atom": "Si4", "which_is": "surface Si bonded to 3 O, and to S of the species", "atoms_like_it_with_itself": 1, "bond_lengths_ang": {"O": [1.61, 1.62, 1.65], "species S": [2.1]}, "height_over_the_clean_face's_outermost_heavy_atom_ang": -1.7, "binding_energy_eV": {"r²SCAN": 108.37, "HSE06": 108.43, "PBEsol": 108.15}, "shifts": [{"from": "the substrate's own line", "eV": {"r²SCAN": -0.49, "HSE06": -0.48, "PBEsol": -0.44}, "initial-state_part_in_r²SCAN_eV": -0.18, "final-state_part_in_r²SCAN_eV": -0.31}], "in_r²SCAN": {"bader_charge_without_and_with_the_hole_e": [3.1, 2.86], "correction_for_the_hole's_images_already_included_eV": 2.22}}], "agreement_of_the_functionals": {"shifts_whose_sign_they_agree_on": 4, "shifts_whose_sign_they_disagree_on": 0, "their_mean_span": "0.06 eV, or 12% of the shifts' mean size"}, "clean_face's_top_atoms'_binding_energies_in_r²SCAN_eV": ["Si bonded to 4 O, 1.7 Å deep: 108.88"], "structure": {"about": "In Å, with z along the outward normal. The atoms with lines are numbered, and the rest of the species and the slab's nearest atoms follow.", "cell_ang": [[12.048, 0.0, 0.0], [-0.184, 12.041, 0.0], [0.0, 0.0, 23.0]], "atoms": ["S1 0.00 0.00 0.00", "C2 -0.81 -1.12 1.22", "C3 -0.49 -2.59 1.01", "Si4 -1.23 -0.33 -1.67", "H -0.92 -3.18 1.82", "H -0.90 -2.96 0.07", "H 0.59 -2.76 1.00", "H -1.88 -0.92 1.21", "H -0.42 -0.77 2.18", "O -2.80 -0.11 -1.34", "O -0.82 0.81 -2.74", "O -1.02 -1.84 -2.28", "H -3.34 -2.65 -1.67", "Si 0.06 -2.50 -3.33", "Si -1.09 1.34 -4.23", "O 0.85 -5.34 -0.71", "Si -4.16 0.82 -1.27", "O 1.03 -1.30 -3.76", "O -1.65 -5.89 -1.37", "O -3.57 -0.17 -4.11", "O 2.97 -3.58 -1.26", "O 0.89 -3.76 -2.75", "Si 1.86 -4.63 -1.77", "O -1.19 0.06 -5.24", "O -4.21 -2.80 -1.29"]}, "run_times": ["the ground state of a slab in VASP, in PBEsol and then r²SCAN and then HSE06, with its answer to a field (107 atoms): 1,138 s on 16 vCPUs (AMD EPYC).", "a core hole of a slab in VASP, in PBEsol and then r²SCAN and then HSE06, 4 runs (107 atoms): 417 to 600 s each on 16 vCPUs (AMD EPYC, Intel Xeon)."]}